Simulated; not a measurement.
{"formula": "Cu3NbS4", "space_group": "P-43m", "property": "point defect", "of": {"defect": "interstitial H"}, "method": {"name": "r²SCAN supercell at one k-point, searched from several starting structures in PBEsol, corrected for its size, and set against HSE06's band edges", "program": "VASP 6.6.1, with our DFT code for the band edges and the permittivity, and pydefect 0.10.1 for the correction", "known_error": "Hydrogen's levels were 0.07 eV from measured ones on average in eight semiconductors; formation energies were 0.5 eV off for Schottky and Frenkel pairs, nearly all in halides, and a like calculation of neutral oxygen vacancies was 0.8 eV off."}, "notes": ["Charges from +1 to −1 were calculated, in a supercell of 48 atoms whose images lie 9.5 Å apart. There, at one mean-value k-point, away from Γ, VASP relaxed ten defect structures with PBEsol, and then, with r²SCAN, the best at each charge that the defect held. A relaxation stops, often at its first step in the second functional, once it is predicted to gain under 4 meV more in the first or 8 meV in the second, and that gain is counted. One that runs out of steps may have up to 50 meV left. The size correction (after Kumagai and Oba) uses a static permittivity of 6.4.", "H₂ is taken as no richer than at 1000 K and 1 bar, and all else is at 0 K. Steam and hydrogen's other gaseous compounds are counted only as solids at 0 K, so in a crystal that hydrogen reduces easily the true formation energy is higher.", "The remaining notes are on the crystal's structure and ground state.", "r²SCAN puts Cu's and Ag's filled d levels too high, so such a compound's gap is typically 0.6 to 1.1 eV too narrow, and can close."], "caution": "Some of these results are doubtful; see the notes after them.", "structure": {"cell": {"a": 5.485}, "sites": [["Cu", "3c", 0, 0.5, 0.5], ["Nb", "1b", 0.5, 0.5, 0.5], ["S", "4e", 0.2568, 0.2568, 0.2568]], "relaxed_in": "r²SCAN", "starting_structure": "a measured one from the Crystallography Open Database"}, "values": {"host_band_gap_eV": 2.63, "stable_charges": [1, 0, -1], "transition_levels": [{"charges": "+1/0", "above_valence_band_eV": 1.55, "below_conduction_band_eV": 1.07}, {"charges": "0/-1", "above_valence_band_eV": 1.75, "below_conduction_band_eV": 0.88}], "formation_energy_with_fermi_level_at_valence_band_top_eV": {"+1": 0.66, "0": 2.21, "-1": 3.96}, "formation_energy_with_fermi_level_in_mid_gap_eV": 1.97, "growth_for_these_energies": {"favours_the_defect": "most", "chemical_potentials_from_elements_at_0_K_eV": {"H": -0.71}, "in_equilibrium_with": ["H₂ gas at 1000 K and 1 bar"]}, "unpaired_electrons": {"+1": 0, "0": 1, "-1": 0}, "capture_of_a_carrier": {"charge_before": 0, "captures": "hole", "zero_phonon_line_eV": 1.55, "relaxation_energy_eV": 0.9, "mean_phonon_energy_meV": null, "huang_rhys_factor": null, "classical_barrier_to_nonradiative_capture_eV": null, "emission_peak_if_radiative_eV": 0.66, "emission_width_at_300_K_eV": 0.53}}, "ground_state": {"method": "r²SCAN", "program": "our DFT code", "energy_above_hull_meV_per_atom": 0, "magnetic_order": "none"}, "notes_on_the_results": {"notes": ["Aligned by the mean electrostatic potential, HSE06's valence-band top lies 0.63 eV below r²SCAN's, and its conduction-band bottom 0.17 eV above r²SCAN's, whose gap is 1.83 eV with the supercell's settings. Unless it is said below, a deep level stays put while those edges move, so its depth changes by that edge's shift.", "At a charge of +1, it has 1 S at 1.36 Å. At a charge of 0, with one unpaired electron and 59% of the atoms' spin on one Cu, one H and two S, it has 1 Cu at 1.61 Å and 1 Nb at 2.00 Å. At a charge of −1, it has 1 Nb at 1.85 Å and 1 Cu at 2.14 Å.", "At a charge of 0 the defect can capture a hole from the valence-band top, which frees 1.55 eV. The atoms then rearrange, by 7.7 amu^½ Å in mass-weighted distance, and give 0.90 eV to phonons, so the emission peaks at 0.66 eV. An atom moves by 1.5 Å or more, so that distance is too long if a like site lies nearer. By the forces that set off that motion, the phonons' mean energy is 29 meV, and so the Huang–Rhys factor is 31. That makes the band 0.38 eV wide at half its height in the cold, and 0.53 eV at 300 K. The two states' parabolas cross 0.12 eV up, which is the classical barrier to capture without light. Any error in HSE06's gap passes into these energies. One pair of parabolas doesn't describe so long a move, so the phonons' energy, the Huang–Rhys factor and the barrier can't be trusted. In our tests in GaN, this method's emission peaks were 0.15 to 0.9 eV too low.", "The charge 0 is stable by only 0.10 eV, which is within this method's error, so it may not be stable at all. Only its likeliest places were calculated, so a lower one may have been missed. Only the nearest neighbours are listed, so longer bonds may be left out. HSE06 often makes so wide a gap too narrow, by a few tenths of an eV or, in the widest, by over 2 eV, so levels may lie further from one edge or both than is given, and one just inside the true gap may be missed. The edges' error also passes into the formation energies of charged states, and of those with a shallow or localised carrier."]}, "run_times": {"this_property": ["Our DFT code, r²SCAN single point (8 atoms, 54 k-points): 7 s on 4 vCPUs (AMD EPYC).", "Our DFT code, HSE06 single point with band energies (8 atoms, 54 k-points, bands at 5 k-points): 41 s on 16 vCPUs (AMD EPYC).", "Our DFT code, r²SCAN single point with band energies (8 atoms, 108 k-points, bands at 4 k-points): 8 s on 4 vCPUs (AMD EPYC).", "Our DFT code, r²SCAN DFPT Γ-point phonons, permittivity and Born charges with their ground state (8 atoms, 5×5×5 k-mesh, further k-points of its own for the field's response): 19 s on 16 vCPUs (AMD EPYC).", "pydefect, finite-size charge corrections, 12 runs: 2 to 3 s each on 4 vCPUs, summing to 32 s.", "Its runs, timed or not, include those on the perfect crystal, and any on an element, but not those behind its hull of competing phases."]}}